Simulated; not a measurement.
{"formula": "RbNiPuSe3", "space_group": "P2_1/m", "property": "magnetic ground state among collinear orders", "method": {"name": "r²SCAN+rVV10", "program": "dft", "known_error": "On compounds of Ce, Yb and the actinides in our tests, it told rightly whether a magnet has a net moment or is an antiferromagnet in 29 of 41, and gave moments to 30 of 43 that have no magnetic order."}, "notes": ["The moments are spins alone, and a site's is that within a sphere whose radius is about 0.4 of its atom's shortest bond.", "A label such as Se1 counts that element's sites, in the structure's order.", "The values with spin–orbit coupling rest on a further run, with no atom moved and the spins started along c. All the others leave it out. A small change in an actinide's spin doesn't show that the coupling matters little.", "A partly filled 5f shell has several states in r²SCAN, and a calculation can end in one that is up to 0.1 eV per atom above the lowest, with another gap and another ranking of the magnetic orders.", "The moments on plutonium are the spins alone, without the orbital moment, which opposes the spin and is usually as large or larger. The real moments on plutonium, and their order, may be quite different, or they may vanish. With five 5f electrons plutonium's real moment is about 1 μB at most, and with six it is zero, so a larger spin here doesn't mean a larger real moment.", "The fillings of the 5f orbitals in these states weren't compared, so some of the difference between them may not be a coupling of the spins.", "Plain r²SCAN's moments in the antiferromagnetic metals that we tested were about right where the measured ones are large, but 1 to 2 μB too high where those are about 2 μB or less. Plain r²SCAN also gives moments, small or large, to many metals that have no magnetic order.", "r²SCAN puts the filled 5f levels of plutonium too high and the empty ones too low, which can close a gap.", "Without a U, r²SCAN+rVV10 can turn an insulating sulfide or selenide with moments into a metal, as r²SCAN did GaV₄S₈ in our tests, though most such metals had no gap in HSE06 either."], "caution": "Some of these results are doubtful; see the notes after them.", "values": {"magnetic_order": "antiferromagnetic", "kind_of_order_is_decided_in_this_method": false, "net_moment_μB_per_formula_unit": 0.0, "site_moments_μB": {"Ni": [1.15, -1.15], "Pu": [4.52, -4.52], "Se1": [0.11, -0.11], "Se2": [0.11, -0.11], "Se3": [0.19, -0.19]}, "with_spin_orbit": {"sizes_of_spin_moments_μB": {"Ni": 1.12, "Pu": 4.29, "Se": 0.13}}, "without_it_on_the_same_k_points": {"sizes_of_spin_moments_μB": {"Ni": 1.15, "Pu": 4.52, "Se": 0.14}}, "list_of_orders": [{"order": "the ground state's order (spins opposed in none of the Ni–Ni pairs at 2.78 Å, all of the Ni–Pu pairs at 3.47 Å, none of the Pu–Pu pairs at 4.19 Å and none of the Ni–Pu pairs at 7.46 Å)", "energy_meV_per_magnetic_atom": -55}, {"order": "Ni opposed to Pu (spins opposed in none of the Ni–Ni pairs at 2.78 Å, all of the Ni–Pu pairs at 3.47 Å, none of the Pu–Pu pairs at 4.19 Å and all of the Ni–Pu pairs at 7.46 Å)", "energy_meV_per_magnetic_atom": -55}, {"order": "spins opposed in none of the Ni–Ni pairs at 2.78 Å, all of the Ni–Pu pairs at 3.47 Å, all of the Pu–Pu pairs at 4.19 Å and none of the Ni–Pu pairs at 7.46 Å", "energy_meV_per_magnetic_atom": -48}, {"order": "parallel spins", "energy_meV_per_magnetic_atom": 0}, {"order": "spins opposed in all of the Ni–Ni pairs at 2.78 Å, all of the Ni–Pu pairs at 3.47 Å, none of the Pu–Pu pairs at 4.19 Å and none of the Ni–Pu pairs at 7.46 Å (0.9 μB on Ni)", "energy_meV_per_magnetic_atom": 10.8}]}, "structure": {"cell": {"a": 9.277, "b": 4.131, "c": 9.503, "beta": 108.81}, "sites": [["Rb", "2e", 0.2012, 0.25, 0.2388], ["Ni", "2e", 0.0782, 0.25, 0.5874], ["Pu", "2e", 0.6762, 0.25, 0.1556], ["Se", "2e", 0.1169, 0.25, 0.8511], ["Se", "2e", 0.5374, 0.25, 0.8368], ["Se", "2e", 0.8114, 0.25, 0.4698]], "relaxed_in": "r²SCAN+rVV10", "starting_structure": "a calculated one from the Alexandria database"}, "ground_state": {"method": "r²SCAN+rVV10", "program": "dft", "energy_above_hull_meV_per_atom": 46}, "notes_on_the_results": {"notes": ["By their coarse meshes of k-points, the list's energies can be several meV off.", "The magnetic order is undecided, since the lowest states are too close to rank with confidence. One of them has a net moment of 3.0 μB per formula unit, and the values are for another. Spins are parallel out to 2.75 Å, and opposed in all of the Ni–Pu pairs at 3.44 Å and in none of the Ni–Ni pairs at 4.13 Å.", "This is the lowest state found from 26 collinear starts. The list's distances and energies, per Ni or Pu atom, are from rougher runs with fewer k-points, on the structure relaxed from parallel spins. With the two compared states relaxed and with the full k-points, this state lies 56 meV per Ni or Pu atom below parallel spins. The list leaves out further states, from −48 up."]}}